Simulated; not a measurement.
{"formula": "La3Ag2Ga", "space_group": "P4/mmm", "property": "magnetic ground state among collinear orders", "method": {"name": "r²SCAN", "program": "dft", "known_error": "On metals with no moment on V to Ni or in an f shell in our tests, it told rightly whether a magnet has a net moment or is an antiferromagnet in 4 of 7, gave moments to 7 of 18 that have no magnetic order, and made weak magnets' moments several times too large. Its competing phases and elements may have used any of our builds. Put on one zero, their energies agreed within 0.13 meV per atom in nine of ten, but about one magnetic run in fifty ended in another state."}, "notes": ["The moments are spins alone, and a site's is that within a sphere whose radius is about 0.4 of its atom's shortest bond.", "A label such as La1 counts that element's sites, in the structure's order.", "The polarisation is averaged over about 0.1 eV."], "caution": "Some of these results are doubtful; see the notes after them.", "values": {"magnetic_order": "ferromagnetic", "kind_of_order_is_decided_in_this_method": false, "net_moment_μB_per_formula_unit": 0.37, "magnetisation_T": 0.026, "site_moments_μB": {"La1": 0.04, "La2": 0.07}, "spin_polarisation_at_fermi_level_percent": 21, "list_of_orders": [{"order": "parallel spins", "energy_meV_per_magnetic_atom": 0}, {"order": "no moments", "energy_meV_per_magnetic_atom": 2.8}]}, "structure": {"cell": {"a": 3.793, "c": 11.445}, "sites": [["La", "1a", 0, 0, 0], ["La", "2g", 0, 0, 0.3391], ["Ag", "2h", 0.5, 0.5, 0.1659], ["Ga", "1d", 0.5, 0.5, 0.5]], "relaxed_in": "r²SCAN", "starting_structure": "a calculated one from the Alexandria database"}, "ground_state": {"method": "r²SCAN", "program": "dft", "energy_above_hull_meV_per_atom": 20}, "notes_on_the_results": {"notes": ["By their coarse meshes of k-points, the list's energies can be several meV off.", "The magnetic order is undecided, since the lowest states are too close to rank with confidence. One of them has no moments, and the values are for another. DFT often gives a metal weak moments that the real one lacks, so this one's may not be real.", "No state is clearly lower than this one, of those found from seven collinear starts. The list's distances and energies, per La, are from rougher runs with fewer k-points, on the structure relaxed from parallel spins. With the two compared states relaxed and with the full k-points, the best other state lies 2.2 meV per La higher. One rougher run, whose opposed spins are slight within the atomic spheres, ended 1.5 meV per La above parallel spins, and isn't counted among the other states."]}}